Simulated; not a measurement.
{"formula": "Ca2RuPdSn4", "space_group": "Amm2", "property": "relaxed structure and formation energy", "method": {"name": "r²SCAN", "program": "dft", "known_error": "On alloys and other crystals with few anions or none in our tests, it missed measured formation enthalpies by 0.05 eV per atom and volumes by 1.5% on average. Its competing phases and elements may have used any of our builds. Put on one zero, their energies agreed within 0.13 meV per atom in nine of ten, but about one magnetic run in fifty ended in another state."}, "notes": ["A learned potential took the relaxation's first steps, and DFT finished it. No distortion of lower symmetry was looked for, except any that an order of spins or orbitals brings, so the crystal may be unstable against one.", "The values with spin–orbit coupling rest on a further run, with no atom moved. All the others leave it out.", "The hull is built from a list of measured and predicted phases of these elements, in the same method. Most of those were relaxed by a learned potential and then loosely by DFT, which in a few left the potential's cell as it was.", "In our tests the cohesive energies of 22 transition metals missed by 0.4 eV per atom on average, and a compound carries its elements' errors in proportion.", "The states at the Fermi level are averaged over about 0.1 eV.", "A label such as Ca1 counts that element's sites, in the structure's order.", "Our list of phases has no other structure of this formula, so none was compared.", "r²SCAN puts grey tin, the reference for Sn, about 0.1 eV per atom too far below white tin, the metal (against the real difference in Mehl et al., arXiv:2010.07168). So a metal's formation energy can be about 0.1 eV too high for each Sn atom, as our fit to measured intermetallics also finds, with a wide scatter. That changes its energy above the hull only where elemental Sn is a competing phase."], "structure": {"cell": {"a": 7.496, "b": 4.382, "c": 10.991}, "sites": [["Ca", "2a", 0, 0, 0], ["Ca", "2b", 0.5, 0, 0.1339], ["Ru", "2a", 0, 0, 0.2758], ["Pd", "2b", 0.5, 0, 0.8564], ["Sn", "4c", 0.1996, 0, 0.7108], ["Sn", "4c", 0.2947, 0, 0.423]], "relaxed_in": "r²SCAN", "before_relaxation": {"source": "a calculated one from the Open Quantum Materials Database", "space_group": "Amm2", "cell": {"a": 7.646, "b": 4.378, "c": 11.008}, "sites": [["Ca", "2a", 0, 0, 0], ["Ca", "2b", 0.5, 0, 0.1342], ["Ru", "2a", 0, 0, 0.2773], ["Pd", "2b", 0.5, 0, 0.8563], ["Sn", "4c", 0.1998, 0, 0.7107], ["Sn", "4c", 0.2935, 0, 0.4235]]}}, "values": {"formation_energy_eV_per_atom": -0.564, "energy_above_hull_meV_per_atom": 5, "cohesive_energy_eV_per_atom": 4.02, "band_gap_eV": 0.0, "states_at_fermi_level_per_eV_per_atom": 0.39, "unenhanced_sommerfeld_coefficient_mJ_per_K2_per_mol_of_atoms": 0.92, "density_g_per_cm3": 7.01, "volume_Å3_per_atom": 22.57, "magnetic_order": "none", "formation_energy_with_spin_orbit_eV_per_atom": -0.563, "band_gap_with_spin_orbit_eV": 0.0, "states_at_fermi_level_with_spin_orbit_per_eV_per_atom": 0.39, "dimensions_of_bonding": 3, "is_polar": true, "nearest_neighbours_Å": {"Ru–Sn": 2.74, "Pd–Sn": 2.76, "Ca–Ru": 3.03, "Ca–Pd": 3.05}, "neighbours": {"Ca1": "3 Ru (1 at 3.03 and 2 at 3.30 Å) and 10 Sn (4 at 3.22, 2 at 3.51 and 4 at 3.52 Å)", "Ca2": "3 Pd (1 at 3.05 and 2 at 3.28 Å) and 10 Sn (4 at 3.25, 2 at 3.53 and 4 at 3.54 Å)", "Ru": "6 Sn (2 at 2.74 and 4 at 2.75 Å) and 3 Ca (1 at 3.03 and 2 at 3.30 Å)", "Pd": "6 Sn (2 at 2.76 and 4 at 2.78 Å) and 3 Ca (1 at 3.05 and 2 at 3.28 Å)", "Sn1": "2 Ru at 2.75 Å, 1 Pd at 2.76 Å, 4 Sn (1 at 2.99, 1 at 3.24 and 2 at 3.28 Å) and 5 Ca (2 at 3.25, 1 at 3.51 and 2 at 3.52 Å)", "Sn2": "1 Ru at 2.74 Å, 2 Pd at 2.78 Å, 4 Sn (1 at 3.08, 1 at 3.24 and 2 at 3.28 Å) and 5 Ca (2 at 3.22, 1 at 3.53 and 2 at 3.54 Å)"}, "lowest_mixture_of_other_formulas": [{"formula": "CaPdSn2", "space_group": "Cmcm", "share_of_atoms": 0.333, "formation_energy_eV_per_atom": -0.685, "structure_is_from": "the Materials Project"}, {"formula": "CaRu4Sn6", "space_group": "I-42m", "share_of_atoms": 0.306, "formation_energy_eV_per_atom": -0.266, "structure_is_from": "OQMD"}, {"formula": "Ca3PdSn3", "space_group": "C2/m", "share_of_atoms": 0.292, "formation_energy_eV_per_atom": -0.795, "structure_is_from": "Alexandria"}, {"formula": "CaRuSn3", "space_group": "Pm-3n", "share_of_atoms": 0.069, "formation_energy_eV_per_atom": -0.401, "structure_is_by_analogy": true}], "energy_above_that_mixture_meV_per_atom": 5}, "notes_on_the_results": {"notes": ["The formation energy is relative to fcc Ca, hcp Ru, fcc Pd (ferromagnetic in r²SCAN, unlike the real metal; the moments lower that metal by about 10 meV per Pd atom) and grey Sn.", "No lower state came from starting with parallel or opposed spins."]}, "run_times": {"relaxation_and_ground_state": ["The learned potential PET-MAD, first guess at the structure, which DFT may not use (8 atoms): 17 s on 4 vCPUs (AMD EPYC).", "r²SCAN single point, 5 runs (8 atoms): from 18 s (192 k-points, light settings) to 32 s (192 k-points, spin-polarised, light settings) on 4 vCPUs (AMD EPYC), summing to 1.9 min.", "r²SCAN single point, 4 runs (16 atoms, 96 k-points, spin-polarised, light settings): 22 to 26 s each on 16 vCPUs (AMD EPYC), summing to 95 s.", "r²SCAN relaxation, 2 runs (8 atoms): 11 s (240 k-points, 5 steps) and 20 s (540 k-points, 4 steps) on 16 vCPUs (AMD EPYC).", "r²SCAN single point with band energies (8 atoms, 240 k-points, bands at 244 k-points): 20 s on 16 vCPUs (AMD EPYC).", "r²SCAN single point with density of states (8 atoms, 108 k-points, 864-point k-mesh for the density of states): 34 s on 4 vCPUs (AMD EPYC).", "r²SCAN+SOC single point with density of states (8 atoms, 108 k-points, 864-point k-mesh for the density of states): 36 s on 16 vCPUs (AMD EPYC).", "Together these used 60 vCPU-minutes."]}}